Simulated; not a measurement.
{"formula": "Nb7B6C3", "space_group": "Cmmm", "property": "optical response and colour of a metal", "method": {"name": "r²SCAN", "program": "dft", "known_error": "In our tests on 21 metals, its reflectance near 633 nm missed the measured one by 4 percentage points in the median, but by 19 to 28 in copper, TiN and AuAl₂, and in an earlier test by 38 in VN."}, "notes": ["The spectrum is that of independent particles, without local fields or spin–orbit coupling. The free electrons' damping isn't calculated, but taken as 0.1 eV. The transitions between bands are smeared by 0.1 eV, and their lifetimes, which would smooth peaks and dips, are left out.", "A reflectance is a flat surface's at normal incidence, and the colour is that of its mirror reflection in daylight. They and ε are means over polarisations. The film is free-standing and has that mean ε, and the sunlight is AM1.5G. The sphere is far smaller than the wavelength, and a value for a range is a mean over photon energy. The dip is the lowest clear local minimum from 390 to 750 nm, and its place is only rough.", "The lowest plasmon is taken as the first energy at which ε₁ rises through zero with an ε₂ under 2, or under 5 if that zero is sharp. The strongest peak of energy loss can lie far higher. Over 8 eV ε₁ often grazes zero, so the plasmon can be many eV wide, and another zero could have counted. Its energy hasn't been tested against measurement."], "structure": {"cell": {"a": 3.136, "b": 33.154, "c": 3.246}, "sites": [["Nb", "2a", 0, 0, 0], ["Nb", "4i", 0, 0.1306, 0], ["Nb", "4i", 0, 0.2905, 0], ["Nb", "4j", 0, 0.4323, 0.5], ["B", "4j", 0, 0.1817, 0.5], ["B", "4j", 0, 0.2365, 0.5], ["B", "4j", 0, 0.3478, 0.5], ["C", "2c", 0.5, 0, 0.5], ["C", "4i", 0, 0.066, 0]], "relaxed_in": "r²SCAN", "starting_structure": "a measured one from the Crystallography Open Database"}, "values": {"unscreened_plasma_energy_of_free_electrons_eV": 3.23, "least_unscreened_plasma_energy_over_polarisations_eV": 2.13, "polarisation_of_plasmon_and_onset": "along a", "lowest_plasmon_eV": 23.71, "interband_onset_eV": null, "reflectance_percent": {"450 nm": 59, "550 nm": 62, "633 nm": 57, "650 nm": 57}, "permittivity_at_633_nm": {"ε1": 11, "ε2": 35}, "dip_in_reflectance": {"wavelength_nm": 740, "reflectance_percent": 54}, "interband_ε2": {"0.5 eV": 55, "0.75 eV": 45, "1 eV": 35, "1.25 eV": 28, "1.5 eV": 28, "2 eV": 35, "3 eV": 16, "5 eV": 12}, "colour_CIELAB": {"L*": 82, "a*": -4, "b*": 1, "C*": 4}, "sunlight_absorbed_by_an_opaque_piece_percent": 41, "daylight_through_a_10_nm_film_percent": 12, "width_of_hyperbolic_range_eV": 0.0, "absorption_of_a_small_sphere_in_water_um2_per_um3": {"400 to 700 nm": 10, "700 to 1350 nm": 4.0}, "mean_interband_ε2_from_800_to_2500_nm": 36}, "ground_state": {"method": "r²SCAN", "program": "dft", "energy_above_hull_meV_per_atom": 0, "magnetic_order": "none"}, "notes_on_the_results": {"notes": ["The free electrons' plasma energy is 3.23 eV (3.8 along a, 2.1 along b and 3.5 along c). The plasmon is given for light polarised along a, where the crystal conducts best. That polarisation's ε₁ first rises through zero at 1.29 eV, but with an ε₂ of 27 that is too damped to count as a plasmon. The lowest zero that is sharp, or has little loss, is the plasmon at 23.71 eV.", "Up to 8 eV, the mean ε₂ of the transitions between bands has a local peak of 35 at 2.1 eV. For light polarised along a, the ε₂ of the transitions between bands is already over 1 at 0.3 eV, the lowest energy that is looked at, so no onset is given. A clear window, in which it stays under 1 just above the plasmon, is looked for only where the plasmon lies under 5 eV.", "At 633 nm, by axis, ε is 13 + 22i along a, 12 + 54i along b and 9.5 + 30i along c. Depending on the polarisation, it reflects 50% along a, 66% along b and 56% along c, a contrast of 16 points.", "The absorption of a small sphere of it in water has no strong, clear peak between 0.5 and 5 eV, but rises to 42 μm² per μm³ by 5 eV. The sphere's plasmon needs ε₁ near −3.5 and a small ε₂.", "From 0.3 eV, the lowest energy that is looked at, to 1.29 eV, ε₁ is negative for one polarisation and positive for another, and that is the widest of several such stretches. But to count as hyperbolic it has to be larger in size than ε₂ in both, and no such range is 0.05 eV wide. Within that stretch it comes nearest at 0.53 eV, where ε is −25 + 66i along a, 18 + 48i along b and −25 + 63i along c."]}, "run_times": {"this_property": ["r²SCAN single point with independent-particle optics (16 atoms, 585 k-points, 92 empty bands): 14 min on 16 vCPUs (Intel Xeon)."]}}